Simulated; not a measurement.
{"formula": "MgSiO3", "space_group": "Pnma", "property": "point defect", "of": {"defect": "O vacancy", "site": ["O", "8d", 0.2015, 0.5534, 0.6965]}, "method": {"name": "r²SCAN supercell at one k-point, searched from several starting structures in PBEsol, corrected for its size, and set against HSE06's band edges", "program": "VASP 6.6.1, with our DFT code for the band edges and the permittivity, and pydefect 0.10.1 for the correction", "known_error": "Seven anion vacancies' levels were 0.6 eV from measured ones on average; formation energies were 0.5 eV off for Schottky and Frenkel pairs, nearly all in halides, and a like calculation of neutral oxygen vacancies was 0.8 eV off."}, "notes": ["Charges from +2 to −2 were calculated, in a supercell of 80 atoms whose images lie 9.5 Å apart. There, at one mean-value k-point, away from Γ, VASP relaxed twelve defect structures with PBEsol, and then, with r²SCAN, the best at each charge that the defect held. A relaxation stops, often at its first step in the second functional, once it is predicted to gain under 4 meV more in the first or 8 meV in the second, and that gain is counted. One that runs out of steps may have up to 50 meV left. The size correction (after Kumagai and Oba) uses a static permittivity of 13 to 24 by axis. Of two sites it is on the one that is lowest at a charge of +2, by 0.10 eV in PBEsol. Its other charges were started only there, and on another site its levels may differ.", "The remaining notes are on the crystal's structure and ground state.", "The measured crystal that matches it was made under high pressure, and may be only metastable at normal pressure.", "A real form can lie above another if it is made at high pressure or temperature. DFT can also misrank two forms, as r²SCAN puts rutile above anatase, and hcp Co above bcc.", "The gap in r²SCAN is typically 20 to 30% too narrow, by our tests."], "caution": "Some of these results are doubtful; see the notes after them.", "structure": {"cell": {"a": 4.933, "b": 6.899, "c": 4.774}, "sites": [["Mg", "4c", 0.0576, 0.25, 0.4849], ["Si", "4a", 0, 0, 0], ["O", "4c", 0.466, 0.25, 0.6034], ["O", "8d", 0.2015, 0.5534, 0.6965]], "relaxed_in": "r²SCAN", "starting_structure": "a measured one from the Crystallography Open Database"}, "values": {"host_band_gap_eV": 7.93, "stable_charges": [2, 1, 0, -1, -2], "transition_levels": [{"charges": "+2/+1", "above_valence_band_eV": 4.04, "below_conduction_band_eV": 3.89}, {"charges": "+1/0", "above_valence_band_eV": 4.31, "below_conduction_band_eV": 3.62}, {"charges": "0/-1", "above_valence_band_eV": 6.77, "below_conduction_band_eV": 1.17}, {"charges": "-1/-2", "above_valence_band_eV": 7.16, "below_conduction_band_eV": 0.78}], "formation_energy_with_fermi_level_at_valence_band_top_eV": {"+2": -5.98, "+1": -1.94, "0": 2.38, "-1": 9.14, "-2": 16.3}, "formation_energy_with_fermi_level_in_mid_gap_eV": 1.96, "growth_for_these_energies": {"favours_the_defect": "most", "chemical_potentials_from_elements_at_0_K_eV": {"O": -4.53}, "in_equilibrium_with": ["the phases into which the crystal would decompose, in its place", "elemental Si", "solid SiO₂ from the Materials Project"]}, "opposite_growth": {"chemical_potentials_from_elements_at_0_K_eV": {"O": -1.1}, "in_equilibrium_with": ["the phases into which the crystal would decompose, in its place", "O₂ gas at 1000 K and 1 bar"], "adds_to_formation_energy_eV": 3.43}, "unpaired_electrons": {"+2": 0, "+1": 1, "0": 0, "-1": 1, "-2": 0}, "capture_of_a_carrier": {"charge_before": 1, "captures": "hole", "zero_phonon_line_eV": 4.04, "relaxation_energy_eV": 1.74, "mean_phonon_energy_meV": 78, "huang_rhys_factor": 22.3, "classical_barrier_to_nonradiative_capture_eV": 0.76, "emission_peak_if_radiative_eV": 2.3, "emission_width_at_300_K_eV": 0.91}}, "ground_state": {"method": "r²SCAN", "program": "our DFT code", "energy_above_hull_meV_per_atom": 201, "magnetic_order": "none"}, "notes_on_the_results": {"notes": ["Aligned by the mean electrostatic potential, HSE06's valence-band top lies 0.93 eV below r²SCAN's, and its conduction-band bottom 0.14 eV above r²SCAN's, whose gap is 6.87 eV with the supercell's settings. Unless it is said below, a deep level stays put while those edges move, so its depth changes by that edge's shift.", "At a charge of +2, its 2 nearest Si (at first 1.79 Å away) move about 0.3 Å outwards, and its nearest Mg (at first 2.06 Å away) moves about 0.15 Å outwards. At a charge of +1, with one unpaired electron, its 2 nearest Si (at first 1.79 Å away) move about 0.15 Å outwards, and its nearest Mg (at first 2.06 Å away) moves about 0.05 Å outwards. At a charge of 0, its 2 nearest Si (at first 1.79 Å away) move about 0.05 Å inwards, and its nearest Mg (at first 2.06 Å away) moves about 0.1 Å inwards. At a charge of −1, with one unpaired electron and 56% of the atoms' spin on two Si, its 2 nearest Si (at first 1.79 Å away) move about 0.05 Å inwards, and its nearest Mg (at first 2.06 Å away) moves about 0.25 Å inwards. At a charge of −2, its 2 nearest Si (at first 1.79 Å away) move about 0.05 Å inwards, and its nearest Mg (at first 2.06 Å away) moves about 0.4 Å inwards.", "These energies put the crystal 194 meV per atom above its competing phases of other formulas, so it is taken as level with them, which narrows the chemical potentials' range or fixes them.", "At a charge of +1 the defect can capture a hole from the valence-band top, which frees 4.04 eV. The atoms then move, by 1.8 amu^½ Å in mass-weighted distance, and give 1.74 eV to phonons, so the emission peaks at 2.30 eV. Of that relaxation, 0.56 eV is the correction for the cell's size, mostly for the ions' polarisation beyond it. The motion and its forces are only those within the cell. By the forces that set off that motion, the phonons' mean energy is 78 meV, and so the Huang–Rhys factor is 22. That makes the band 0.87 eV wide at half its height in the cold, and 0.91 eV at 300 K. The two states' parabolas cross 0.76 eV up, which is the classical barrier to capture without light. Any error in HSE06's gap passes into these energies. Stiff modes rule the phonons' mean energy, so the Huang–Rhys factor is a lower bound. The hole is taken from its band's edge, though by this method it first traps itself in this crystal, by 0.83 eV, which would lower the zero-phonon line by as much. In our tests in GaN, this method's emission peaks were 0.15 to 0.9 eV too low.", "O₂ is taken as no richer than at 1000 K and 1 bar, and all else is at 0 K. With the Fermi level less than 2.99 eV above the valence-band top its energy is below zero, so it would form until it had pushed the Fermi level back. No growth is in equilibrium with so unstable a crystal. Its own atoms' chemical potentials are on average 0.19 eV higher than those that are used, and one element's may be many times that, which would shift the formation energies, but not the levels.", "HSE06 often makes so wide a gap too narrow, by a few tenths of an eV or, in the widest, by over 2 eV, so levels may lie further from one edge or both than is given, and one just inside the true gap may be missed. The edges' error also passes into the formation energies of charged states, and of those with a shallow or localised carrier.", "The remaining notes are on the crystal's structure and ground state.", "The crystal lies 201 meV per atom above another structure of this formula, a measured one (COD 1548551) in space group P2_1/c."]}, "run_times": {"this_property": ["Our DFT code, r²SCAN single point (20 atoms, 72 k-points): 11 s on 4 vCPUs (Intel Xeon).", "Our DFT code, HSE06 single point with band energies (20 atoms, 32 k-points, bands at 1 k-point): 34 s on 16 vCPUs (Intel Xeon).", "Our DFT code, r²SCAN single point with band energies (20 atoms, 108 k-points, bands at 4 k-points): 12 s on 4 vCPUs (Intel Xeon).", "Our DFT code, r²SCAN DFPT Γ-point phonons, permittivity and Born charges with their ground state (20 atoms, 72 k-points, further k-points of its own for the field's response): 28 s on 16 vCPUs (AMD EPYC).", "pydefect, finite-size charge corrections, 16 runs: 2 to 3 s each on 4 vCPUs (AMD EPYC), summing to 37 s.", "Its runs, timed or not, include those on the perfect crystal, and any on an element, but not those behind its hull of competing phases."]}}